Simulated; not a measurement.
{"step": "CH3NH* → CH3* + NH*", "face": "NiSi₂(111)", "about": "Part of a network of reactions for the thermal atomic layer deposition of NiSi2 on itself. The slab was cut from the crystal at rev-vdW-DF2's lattice (a = 5.437 Å), and is 10.9 Å thick, with its lowest 50% of atoms held and Si outermost. In rev-vdW-DF2 it had the lowest surface energy of 18 endings of 9 low-index faces that aren't polar, each in its smallest cell, at chemical potentials midway between those of the film's equilibria with its two neighbouring solids. In rev-vdW-DF2's tests of this slab with Cl, CO and an adatom, a finer k-mesh than the energies' moved an energy of adsorption by up to 0.02 eV (2.5%), a wider cell (where the site was the same) by 0.009 eV (1.1%), and more held layers by 0.01 eV (1.2%), where the percentages are of those energies' mean size.", "method": "Plane-wave PAW DFT in our DFT code. rev-vdW-DF2 made the structures and vibrations, from starts that learned potentials proposed, and r²SCAN+rVV10, optB88-vdW and RPBE are single points on those structures. optB88-vdW is close kin to rev-vdW-DF2, so their agreement shows little, and RPBE has no dispersion, so it binds large fragments too weakly. A star marks what is adsorbed. Each fragment is alone in its cell on a clean face, where a film that grows is crowded and rough. Energies are electronic, with no zero-point energy unless they say so. The slab is Ni36Si72, with its lowest 54 atoms held, in a cell of 1.15 nm² by 27.5 Å, with a dipole correction. Its k-mesh is 2×2 shifted for structures and 3×3 shifted for energies, which are extrapolated from a Gaussian smearing of 0.2 eV. Each energy had a search for lower electronic states. rev-vdW-DF2's also tested for a magnet, and the other methods have spin only where it found one. Wavenumbers are with the slab held still, so by the reduced mass the stretch of a bond to one of its atoms is too low, by up to about half where that atom is much the lighter. Reactants and products are each at their lowest found, and apart, from runs that aren't among those timed here. Atoms count as bonded within 1.22 times the sum of their covalent radii plus 0.1 Å, and hollows of different stacking aren't told apart.", "search": "The learned potential PET-MAD began 18 scans and 40 guesses with the bonds half made, and refined the lowest, which it also tried at 24 other places. Another learned potential climbed from 32 copies of the lowest tops. DFT tried 3 of the lowest paths, and a lower one may exist. Moves between sites and conformers are taken to be faster than the step. One calculator jumped between all these structures, which is the likely cause of any warning on its trajectory's energy.", "known_errors": ["Against 15 barriers of small molecules on Ru, Rh, Ir and NiAl, derived from measurements (three are those of functionals that match molecular beams, one of them RPBE), the mean absolute error was 0.41 eV (46% of the mean size) in rev-vdW-DF2, 0.50 (55%) in r²SCAN+rVV10, 0.35 (39%) in optB88-vdW and 0.16 (18%) in RPBE. On average rev-vdW-DF2 put the 7 from the gas 0.56 eV (77%) too low, the 5 splittings on the surface 0.29 eV (31%) too low and the 3 recombinations 0.28 eV (22%) too high. In rev-vdW-DF2, 29 differences between them of over 0.2 eV (0.87 on average) were 58% off, and 86% had the right sign. So rev-vdW-DF2 missed our pass mark (0.2 eV and 25%, with differences under 50% off and 85% right in sign). RPBE met it. Trends between faces are barely tested. No measured case had a halogen, a precursor or a large ligand, or was on Mo or a silicide.", "A random 162 steps were searched again on PET-MAD alone, about three times as hard and from another seed. In rev-vdW-DF2 its top was over 0.1 eV lower (about 14% of a typical barrier) in 24, and that much higher in 11. Only 10 of the lower ones were converged saddles that lead to the products, and those were at most 0.5 eV lower.", "As a test of the program alone, VASP made r²SCAN+rVV10 single points on the same structures for 1099 steps of smaller fragments without spin. Its barriers differed from our DFT code's by a mean 0.004 eV (0.6% of their mean size), and by at most 0.03."], "outcome": "The top is a saddle that was converged on DFT's forces, with a negative curvature along its mode. DFT relaxations from its two sides gave the structures before and after it. Those could stop at 0.05 eV/Å, so either may be a shelf and no true minimum.", "top_above_the_reactants_eV": {"rev-vdW-DF2": 2.58, "r²SCAN+rVV10": 2.84, "optB88-vdW": 2.57, "RPBE": 2.69, "range": "0.27 eV, 10% of their mean size (0.27 eV without RPBE)"}, "reaction_energy_eV": {"rev-vdW-DF2": 0.09, "r²SCAN+rVV10": 0.17, "optB88-vdW": 0.03, "RPBE": 0.18, "range": "0.15 eV, 128% of their mean size (0.14 eV without RPBE)", "signs": "too near zero to tell"}, "rates": {"about": "By transition-state theory, at kT/h over the highest in free energy of the top and the two sides, with no tunnelling, diffusion or count of equivalent paths. Where two fragments meet, a constant is per site, and is to be multiplied by both coverages. The adsorbate's atoms vibrate harmonically on a rigid slab, with imaginary modes and those under 50 cm⁻¹ raised to that, which understates the entropy of what is loosely bound.", "°C": [200, 300, 400], "forward": {"rev-vdW-DF2_zero_point_change_to_the_top_eV": -0.11, "rev-vdW-DF2_prefactor_over_the_top_at_300_°C_per_s": "2.5e+12", "log10_rate_constant_per_s": {"rev-vdW-DF2": [-13.9, -9.2, -6.0], "r²SCAN+rVV10": [-16.7, -11.6, -8.0], "optB88-vdW": [-13.8, -9.2, -5.9], "RPBE": [-15.1, -10.3, -6.8], "range": [2.9, 2.4, 2.1], "range_without_RPBE": [2.9, 2.4, 2.1]}}, "backward": {"rev-vdW-DF2_zero_point_change_to_the_top_eV": -0.04, "rev-vdW-DF2_prefactor_over_the_top_at_300_°C_per_s": "1.4e+13", "log10_rate_constant_per_s": {"rev-vdW-DF2": [-13.0, -8.4, -5.1], "r²SCAN+rVV10": [-14.9, -10.0, -6.5], "optB88-vdW": [-13.5, -8.8, -5.5], "RPBE": [-13.2, -8.5, -5.3], "range": [1.9, 1.6, 1.4], "range_without_RPBE": [1.9, 1.6, 1.4]}}}, "in_rev-vdW-DF2": {"apart": {"CH3NH*": "N to 1 Si", "CH3*": "C to 1 Si", "NH*": "N to 1 Ni and 2 Si"}, "along_the_path": {"before": {"eV_against_the_top_on_the_structures_mesh": -2.58, "parting_C1–N5_Å": 1.46, "bonded": "N to 1 Si"}, "top": {"eV_against_the_top_on_the_structures_mesh": 0.0, "parting_C1–N5_Å": 2.18, "bonded": "N to 1 Ni and 1 Si"}, "after": {"eV_against_the_top_on_the_structures_mesh": -2.31, "parting_C1–N5_Å": 3.14, "bonded": "C to 1 Si; N to 1 Ni and 1 Si"}}, "at_the_top": {"bonds_to_the_slab_Å": {"N5–Si(s)": [1.77], "N5–Ni(s)": [2.04]}, "own_bonds_Å": {"C1–H2": 1.09, "C1–H3": 1.09, "C1–H4": 1.09, "N5–H6": 1.03}, "bader_charge_e": -0.94, "bader_charges_e": {"C1": -0.09, "H2": 0.04, "H3": 0.05, "H4": 0.04, "N5": -1.33, "H6": 0.35}, "work_function_eV": {"clean": 4.74, "with_it": 4.38}, "d_band_centre_of_the_bonded_atoms_when_clean_eV": -2.67, "largest_move_of_a_slab_atom_Å": 0.12, "wavenumbers_cm-1": "493i 86 124 215 224 343 487 650 749 754 885 1059 1358 1406 2977 3096 3125 3293", "structure_Å": "C1 0.00 0.00 2.40; H2 0.61 0.57 3.10; H3 -0.92 0.52 2.13; H4 -0.12 -1.04 2.72; N5 1.59 0.77 1.11; H6 2.37 0.54 1.74; Ni(s) 1.78 -0.05 -0.74; Si(s) 1.71 2.22 0.10"}}, "run_times": ["a search for a fragment's poses with the learned potential PET-MAD (114 atoms): 239 s on 16 vCPUs (AMD EPYC).", "a search for a step's saddles with the learned potential PET-MAD (114 atoms): 1,275 s on 16 vCPUs (AMD EPYC).", "rev-vdW-DF2 search for a saddle and its ends in our DFT code, with the learned potential PET-MAD choosing the steps, 2 runs (114 atoms): 654 to 735 s each on 16 vCPUs (AMD EPYC).", "rev-vdW-DF2 relaxation of a slab in our DFT code (108 atoms): 33 s on 16 vCPUs (AMD EPYC).", "rev-vdW-DF2 single point on a slab in our DFT code, with a search for lower electronic states, 3 runs (108 to 114 atoms): 26 to 1,695 s each on 16 vCPUs (AMD EPYC, Intel Xeon).", "r²SCAN+rVV10 single point on a slab in our DFT code, with a search for lower electronic states, 2 runs (108 to 114 atoms): 128 to 263 s each on 16 vCPUs (AMD EPYC).", "optB88-vdW single point on a slab in our DFT code, with a search for lower electronic states, 2 runs (108 to 114 atoms): 47 to 69 s each on 16 vCPUs (AMD EPYC).", "RPBE single point on a slab in our DFT code, with a search for lower electronic states, 2 runs (108 to 114 atoms): 45 to 224 s each on 16 vCPUs (AMD EPYC, Intel Xeon).", "searches for saddles and their ends with a learned potential, and not DFT (114 atoms): 34 s on one shared H100.", "rev-vdW-DF2 force constants of an adsorbate by finite differences in our DFT code (114 atoms): 565 s on 16 vCPUs (AMD EPYC)."]}